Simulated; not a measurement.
{"formula": "Yb2O3", "space_group": "Ia-3", "property": "refractive index and optical absorption", "method": {"name": "r²SCAN by independent particles, moved to HSE06's gap, without excitons, local fields, phonons or spin–orbit coupling", "program": "dft", "known_error": "We have no test on compounds of ytterbium, and in our tests on 54 other crystals with direct gaps over 1.2 eV, it missed the refractive index measured below the gap by 3% on average."}, "notes": ["Spin–orbit coupling, which is left out, splits a partly filled f shell, and may change the gap and this spectrum markedly.", "The onsets share the error of HSE06's gap. We have no test on such magnets, and in our tests on 44 magnetic insulators of 3d metals HSE06 missed the measured gap by 0.7 eV on average.", "The remaining notes are on the crystal's structure and ground state.", "r²SCAN binds trivalent Yb too weakly, by about 0.6 eV for each Yb atom beyond its usual error, and divalent YbCl₂ by 0.4, in our tests against measurement. It also puts Yb's filled 4f levels too high, which narrows the gap of a compound of divalent Yb or closes it.", "Beside the open 4f shell of trivalent Ce, Eu or Yb, the gap in r²SCAN usually opens at the 4f levels, and was 4 to 8 times too narrow in our tests on five oxides.", "With spin–orbit coupling a gap in r²SCAN is usually too narrow, so it needn't be nearer the real one than the gap without.", "r²SCAN can choose the wrong magnetic order, or give one to a crystal that really has none."], "caution": "Some of these results are doubtful; see the notes after them.", "structure": {"cell": {"a": 10.407}, "sites": [["Yb", "8a", 0, 0, 0], ["Yb", "24d", 0.2825, 0, 0.25], ["O", "48e", 0.098, 0.1402, 0.6307]], "relaxed_in": "r²SCAN", "starting_structure": "a measured one from the Crystallography Open Database"}, "values": {"refractive_index_at_long_wavelengths": 1.87, "electronic_permittivity": 3.48, "refractive_index_at_589_nm": 1.89, "abbe_number": 45, "onset_of_direct_absorption_at_1_per_μm_eV": 4.64, "onset_above_band_gap_eV": 0.03, "onset_of_direct_absorption_at_10_per_μm_eV": 4.69, "direct_absorption_at_589_nm_per_μm": 0, "efficiency_of_an_ideal_solar_cell_0.5_μm_thick_by_direct_absorption_percent": 0.0}, "measured": ["The measured optical gap is 4.9 eV, at an unstated temperature, by optical measurements, taken here to be of the form with space group Ia-3 (quoted by Gillen et al., arXiv:1208.0503, 2012).", "The measured refractive index is 1.947, for light of 589.3 nm, by a small-prism technique, on a single-crystal fibre (Medenbach et al., Journal of Optics A: Pure and Applied Optics, 2001).", "A measured optical gap includes the effect of vibrations, which usually narrow it, by as much as 1 eV in the widest gaps. The exciton's binding lowers it too, and only some calculations include that. It can lie above a calculated one where the gap is indirect or forbidden, or where it is read from a Tauc plot, which depends on the kind of transition that is assumed.", "An index that is measured with visible or near-infrared light lies above its long-wavelength limit, and the more so the nearer the light is to the gap.", "Measured on Yb2O3 (Ia-3): electronic permittivity 3.62 (optical region, evaporated thin film).", "Measured: refractive index 1.94.", "Measured: refractive index 1.865.", "Measured: refractive index 1.9468 (cubic, at 589 nm)."], "ground_state": {"method": "r²SCAN", "program": "dft", "energy_above_hull_meV_per_atom": 0, "magnetic_order": "ferrimagnetic", "kind_of_order_is_decided_in_this_method": false}, "notes_on_the_results": {"notes": ["The shift to HSE06's gap, of 3.95 eV, is probably set by d or f levels. It would then be false for the other transitions, and this spectrum far from the real one.", "Every transition is moved up by 3.95 eV, which makes the least direct gap 4.64 eV, as in HSE06. The band gap in HSE06 is 4.61 eV, and without a phonon or the flip of a spin nothing is absorbed between the two.", "The transition across r²SCAN's least direct gap, at Γ, is weak: its Kane energy 2|p|²/m is 0.01 eV, as a mean over polarisations. That is summed over the 3 transitions within about 0.03 eV of the lowest. No transition at that point up to 3.0 eV higher has a mean Kane energy of 1 eV. But absorption is strong just above that gap, so the transition across the least direct gap doesn't describe the edge.", "Up to 12 eV, the mean ε₂, smoothed by 0.1 eV, has peaks of 1.8 at 5.0 eV, 1.4 at 6.1 eV and 0.87 at 7.8 eV.", "The shift exceeds the gap that it corrects, so the strength of the absorption near the edge is uncertain. Where that absorption is strong, the index is uncertain too, even at long wavelengths. In a magnet one shift for all transitions is crude, and those within an ion's own shell, which colour many such crystals, are missing. r²SCAN misplaces the f levels of Yb, so the transitions from or to them are unreliable.", "The remaining notes are on the crystal's structure and ground state.", "Only estimates put some other structures of this formula higher, so one may still be lower. They rest partly on a stored DFT result in the DFT code's r²SCAN+rVV10, shifted by a fit to the scale of the DFT code's r²SCAN, and partly on a structure that a learned potential relaxed, and DFT didn't.", "The magnetic order is undecided, since the lowest states are too close to rank with confidence.", "The gap depends on the order: in r²SCAN and on the same k-points, another state, with opposed spins and no net moment, has a gap that is 0.11 eV wider.", "The ground state's band edges weren't searched for again with spin–orbit coupling, so its gap with that may be too wide."]}, "run_times": {"this_property": ["HSE06 single point with band energies (40 atoms, 2×2×2 k-mesh, bands at 1 k-point, spin-polarised): 9.7 min on 32 vCPUs (AMD EPYC).", "r²SCAN single point with independent-particle optics, 2 runs (40 atoms, 4×4×4 k-mesh, spin-polarised): 86 s (1 k-point for the optics, 131 empty bands) and 30 min (200 empty bands, k·p interpolation between the k-points) on 16 vCPUs.", "Together these used 14 vCPU-hours."]}}